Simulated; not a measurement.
{"material": "amorphous SiO₂/largely crystalline HfO₂ with an oxide layer of 75% Ti and 25% Li", "family": "dipole layers between amorphous silica and largely crystalline hafnia", "design": {"dopant": "Li", "codopant": "Ti", "share": 75}, "added_cations_1e14_per_cm2": {"Li": 1.81, "Ti": 5.44}, "method": "Learned potentials made this structure. NEP89 quenched the two films, and PET-MAD relaxed them, and then, with every mass set to 25 u, melted the middle of the stack at 5000 K, held it at 3200 K for 4.5 ps, cooled it to 1400 K in 9 ps and then to 100 K, and relaxed it. r²SCAN at 500 eV (PAW, Γ point, dipole correction) then relaxed it for up to 12 steps, towards 0.12 eV/Å. Atoms tagged 0 stayed where the potentials put them, and those tagged 2 moved as one body. The undoped stacks' and crystalline oxides' values were calculated beforehand in the DFT code, with the same PAW files. A threshold shift is the vacuum step of a blank, which is the same stack with a layer of HfO₂, less this stack's.", "check_against_measurements": "This method missed its check: for six elements, differences between mean shifts were 0.32 V off, where 0.25 was allowed and predicting no change gives 0.44. That supports a large change's direction, and not its size. The other quantities are unchecked. No measured shift was compared for Li. Measured with Ti alone, in other stacks: about +0.25 V for 1 nm of its oxide (Maeng et al., Applied Physics Letters 96, 082905, 2010).", "limits": "There is no silicon channel, gate metal or fixed charge, and the layer was put at the interface by hand. The potentials have no explicit long-range electrostatics. PET-MAD's energies favour large dipoles more than r²SCAN's do, so it probably exaggerates differences between layers. The slab's free faces can set its gap. The melt's height is fixed by an assumed volume for each oxide, which the added thickness mostly repeats.", "note": "This is one small glass. Its step scatters from glass to glass by 0.6 to 1.2 V, depending on the layer, so only the mean of many is a prediction. A state's shares are as the DFT code divides it among the atoms, and another division would give other shares.", "zero_of_the_shifts": "The blank only adds HfO₂ to HfO₂, which should shift nothing, yet its vacuum step lies 0.26 ± 0.05 V from that of the stack with no layer, for an unknown cause. So the zero of these shifts is unsure by about that much, and those from the blank were mostly more negative than the measured ones.", "threshold_shift_of_all_cells_V": {"mean": -0.454, "standard_error": 0.077, "cells": 128, "mean_from_the_stack_with_no_layer": -0.189}, "r2SCAN": {"vacuum_step_hafnia_less_silica_eV": -1.23, "slab_gap_eV": 3.372, "highest_filled_state_shares": {"O": 0.94, "Si": 0.0, "Hf": 0.05, "Ti": 0.01, "Li": 0.01}, "lowest_empty_state_shares": {"O": 0.22, "Si": 0.01, "Hf": 0.03, "Ti": 0.74, "Li": 0.0}, "threshold_shift_V": -0.34, "largest_force_left_eV_per_angstrom": 0.231, "dopants": {"Li": {"effective_coordination_number": 3.11, "oxygen_bond_angstrom": 1.939, "share_of_its_oxygens_on_Si": 0.0, "share_of_its_oxygens_on_Hf": 1.0}, "Ti": {"effective_coordination_number": 3.88, "oxygen_bond_angstrom": 1.831, "share_of_its_oxygens_on_Si": 0.43, "share_of_its_oxygens_on_Hf": 0.48}}, "Si_O_Si_bridges": 42, "oxygens_on_one_Si": 12, "O_O_bonds": 0}, "structure_from_the_learned_potentials": {"cell_angstrom": [10.5, 10.5, 29.0], "elements": "O Si Si O O Si Si O O Si O O O O O O Si Si O O O O O Si O O O O O Si O O Si Si Si O O O O O Si O Si O O Si O Si O O O O O O Si Si Si O Si O Si O O O O O Si Si Si O O O O O O O Hf O O Hf Hf O Hf O Hf O O Hf O O O Hf O O Hf O Hf O O Hf O O O O Hf O O O Hf Hf O O O Hf O Hf O Hf O O O Hf O Hf O Hf O O O Hf O O Hf O O Hf O Hf O O O Hf O O O O O O Ti Ti O O Ti O O O Ti Ti Li Ti O O Li O O", "tags": "011101101001001000001100111100000101100011010011010001100011010011011000122121121211212112122221111211222212211222212111211221121211122122112122111111111111111111111", "positions_angstrom": [[3.617, 1.126, 7.572], [0.853, 2.572, 10.521], [7.798, 10.424, 11.742], [7.854, 0.633, 10.287], [2.63, 7.328, 5.745], [7.219, 5.75, 11.794], [5.41, 0.302, 13.276], [6.095, 4.151, 5.982], [7.661, 6.842, 12.93], [1.507, 3.139, 6.368], [9.418, 0.23, 6.199], [1.997, 8.476, 10.128], [2.141, 4.634, 6.129], [0.182, 6.115, 6.191], [5.914, 2.908, 10.402], [10.441, 2.784, 6.036], [6.279, 2.517, 6.172], [1.749, 6.162, 6.521], [7.219, 9.412, 7.05], [8.988, 1.961, 8.122], [10.422, 0.889, 14.323], [8.228, 1.06, 12.789], [2.459, 2.173, 5.471], [8.832, 9.543, 7.152], [6.561, 4.374, 12.401], [4.386, 8.518, 11.134], [10.217, 7.178, 13.217], [1.578, 10.418, 12.354], [9.32, 8.074, 6.755], [2.61, 7.685, 8.841], [4.846, 8.746, 6.512], [6.202, 2.205, 7.771], [6.778, 5.261, 6.972], [8.822, 7.994, 13.132], [9.443, 6.507, 7.127], [10.4, 1.332, 10.16], [4.026, 9.894, 13.377], [1.699, 2.822, 7.963], [9.465, 6.393, 8.758], [7.808, 2.2, 5.72], [1.126, 1.192, 13.252], [6.06, 6.427, 10.87], [3.26, 8.761, 6.288], [0.518, 6.424, 10.891], [5.09, 1.649, 5.456], [9.194, 1.832, 6.497], [2.406, 2.088, 10.102], [0.98, 6.552, 12.447], [9.324, 9.931, 8.65], [8.558, 5.343, 10.952], [3.969, 6.852, 9.154], [2.619, 8.9, 7.766], [6.53, 4.688, 8.472], [0.895, 2.521, 12.176], [5.451, 3.253, 11.935], [3.077, 2.262, 8.599], [6.088, 8.315, 7.418], [6.265, 6.781, 6.928], [9.938, 5.508, 10.099], [0.184, 4.007, 10.027], [3.602, 1.123, 5.941], [2.342, 1.959, 14.011], [8.343, 5.433, 6.628], [1.749, 6.509, 8.129], [8.688, 9.054, 11.88], [8.853, 8.88, 14.497], [5.746, 3.326, 8.849], [9.122, 0.874, 9.319], [5.128, 7.51, 10.128], [5.972, 8.356, 9.051], [3.092, 10.142, 5.438], [4.138, 3.494, 8.699], [8.116, 2.829, 15.395], [0.321, 7.948, 21.538], [0.369, 9.699, 23.493], [9.44, 9.536, 19.725], [1.735, 9.698, 22.018], [6.784, 4.554, 17.721], [0.741, 10.496, 17.475], [6.984, 2.691, 22.037], [0.187, 7.997, 19.379], [5.573, 0.946, 21.548], [7.974, 9.893, 18.319], [3.93, 0.619, 18.241], [9.576, 4.442, 23.129], [8.539, 5.655, 16.144], [8.428, 9.695, 23.558], [0.356, 4.538, 19.345], [6.437, 0.758, 17.761], [8.095, 4.441, 21.75], [6.163, 0.383, 14.757], [6.984, 6.192, 22.036], [3.171, 9.696, 23.553], [8.43, 6.195, 23.558], [1.735, 2.697, 22.016], [3.962, 8.227, 18.379], [5.574, 7.796, 19.467], [6.832, 6.121, 19.842], [4.252, 5.206, 17.425], [6.987, 9.693, 22.032], [1.622, 9.709, 19.821], [6.954, 7.941, 18.014], [5.614, 2.691, 23.509], [5.568, 4.44, 21.55], [1.734, 6.198, 22.018], [2.85, 7.948, 21.734], [9.573, 6.344, 19.552], [8.098, 7.943, 21.745], [9.574, 7.944, 23.128], [5.392, 4.448, 19.329], [3.664, 9.926, 16.036], [5.57, 7.937, 21.55], [8.429, 2.691, 23.562], [9.576, 0.944, 23.127], [5.615, 6.189, 23.509], [2.62, 9.694, 17.848], [0.318, 4.446, 21.537], [5.368, 1.29, 19.501], [9.424, 8.091, 17.56], [1.413, 5.003, 17.72], [0.371, 2.697, 23.494], [8.399, 1.015, 14.73], [4.224, 2.908, 19.496], [4.317, 4.445, 23.131], [5.613, 9.693, 23.499], [2.816, 6.366, 18.318], [1.569, 6.286, 19.938], [2.852, 0.945, 21.732], [8.893, 1.232, 18.779], [4.317, 7.944, 23.131], [4.276, 6.12, 19.76], [6.741, 2.776, 19.893], [0.17, 0.832, 19.381], [2.848, 4.45, 21.734], [0.37, 6.195, 23.495], [10.204, 9.18, 16.062], [0.323, 0.951, 21.536], [4.318, 0.944, 23.129], [1.512, 7.887, 17.781], [1.039, 2.644, 19.759], [8.101, 0.944, 21.742], [8.174, 6.188, 18.129], [3.172, 2.696, 23.545], [3.172, 6.198, 23.55], [6.469, 9.733, 19.877], [1.369, 5.092, 12.97], [3.76, 7.152, 15.34], [8.668, 10.452, 16.452], [2.532, 3.675, 13.278], [2.714, 9.065, 11.675], [5.34, 1.859, 12.775], [2.234, 7.625, 12.719], [7.294, 4.376, 15.928], [1.433, 8.844, 15.115], [6.293, 10.008, 12.173], [3.08, 4.382, 14.825], [5.078, 0.871, 16.441], [3.15, 8.745, 14.716], [8.066, 2.848, 18.516], [4.303, 5.395, 15.612], [3.948, 3.867, 12.124], [9.309, 4.232, 18.22], [10.334, 4.65, 16.563], [5.955, 5.123, 14.979], [4.928, 2.496, 16.209]]}, "structure_after_r2SCAN": {"cell_angstrom": [10.5, 10.5, 29.0], "elements": "O Si Si O O Si Si O O Si O O O O O O Si Si O O O O O Si O O O O O Si O O Si Si Si O O O O O Si O Si O O Si O Si O O O O O O Si Si Si O Si O Si O O O O O Si Si Si O O O O O O O Hf O O Hf Hf O Hf O Hf O O Hf O O O Hf O O Hf O Hf O O Hf O O O O Hf O O O Hf Hf O O O Hf O Hf O Hf O O O Hf O Hf O Hf O O O Hf O O Hf O O Hf O Hf O O O Hf O O O O O O Ti Ti O O Ti O O O Ti Ti Li Ti O O Li O O", "tags": "011101101001001000001100111100000101100011010011010001100011010011011000122121121211212112122221111211222212211222212111211221121211122122112122111111111111111111111", "positions_angstrom": [[3.617, 1.126, 7.572], [0.893, 2.561, 10.522], [8.108, 10.564, 11.876], [7.998, 0.686, 10.386], [2.63, 7.328, 5.745], [7.303, 5.876, 11.83], [5.728, 0.505, 13.402], [6.095, 4.151, 5.982], [7.787, 7.011, 12.92], [1.507, 3.139, 6.368], [9.418, 0.23, 6.199], [2.01, 8.495, 10.122], [2.141, 4.634, 6.129], [0.182, 6.115, 6.191], [6.006, 2.976, 10.399], [10.441, 2.784, 6.036], [6.279, 2.517, 6.172], [1.749, 6.162, 6.521], [7.219, 9.412, 7.05], [8.988, 1.961, 8.122], [10.701, 0.984, 14.38], [8.556, 1.294, 12.82], [2.459, 2.173, 5.471], [8.832, 9.543, 7.152], [6.675, 4.484, 12.448], [4.455, 8.586, 11.161], [10.327, 7.09, 13.186], [1.868, 10.499, 12.4], [9.32, 8.074, 6.755], [2.61, 7.685, 8.841], [4.846, 8.746, 6.512], [6.202, 2.205, 7.771], [6.778, 5.261, 6.972], [9.044, 8.062, 13.202], [9.443, 6.507, 7.127], [10.525, 1.287, 10.077], [4.445, 10.002, 13.627], [1.699, 2.822, 7.963], [9.465, 6.393, 8.758], [7.808, 2.2, 5.72], [1.368, 1.298, 13.238], [6.099, 6.491, 10.914], [3.26, 8.761, 6.288], [0.598, 6.369, 10.824], [5.09, 1.649, 5.456], [9.194, 1.832, 6.497], [2.454, 2.107, 10.111], [1.06, 6.48, 12.373], [9.324, 9.931, 8.65], [8.606, 5.417, 10.973], [3.969, 6.852, 9.154], [2.619, 8.9, 7.766], [6.53, 4.688, 8.472], [0.908, 2.482, 12.158], [5.584, 3.372, 11.922], [3.077, 2.262, 8.599], [6.088, 8.315, 7.418], [6.265, 6.781, 6.928], [9.96, 5.489, 10.079], [0.161, 3.97, 10.023], [3.602, 1.123, 5.941], [2.561, 2.146, 13.969], [8.343, 5.433, 6.628], [1.749, 6.509, 8.129], [9.011, 9.206, 12.01], [9.26, 8.892, 14.587], [5.746, 3.326, 8.849], [9.186, 0.88, 9.315], [5.137, 7.528, 10.141], [5.972, 8.356, 9.051], [3.092, 10.142, 5.438], [4.138, 3.494, 8.699], [8.49, 3.5, 15.296], [0.848, 8.768, 21.475], [0.896, 10.519, 23.43], [9.94, 10.328, 19.647], [2.262, 10.518, 21.955], [7.269, 5.302, 17.668], [1.222, 11.312, 17.458], [7.511, 3.511, 21.974], [0.704, 8.771, 19.304], [6.1, 1.766, 21.485], [8.482, 10.626, 18.24], [4.424, 1.494, 18.167], [10.103, 5.262, 23.066], [8.989, 6.377, 16.061], [8.955, 10.515, 23.495], [0.891, 5.369, 19.262], [6.898, 1.55, 17.62], [8.622, 5.261, 21.687], [6.528, 0.9, 14.822], [7.511, 7.012, 21.973], [3.698, 10.516, 23.49], [8.957, 7.015, 23.495], [2.262, 3.517, 21.952], [4.44, 9.108, 18.458], [6.081, 8.594, 19.414], [7.363, 6.903, 19.785], [4.59, 5.511, 17.58], [7.514, 10.513, 21.969], [2.108, 10.538, 19.81], [7.432, 8.708, 17.941], [6.141, 3.511, 23.446], [6.095, 5.261, 21.487], [2.261, 7.018, 21.955], [3.377, 8.768, 21.671], [10.084, 7.128, 19.519], [8.625, 8.763, 21.682], [10.101, 8.764, 23.065], [5.88, 5.202, 19.308], [4.085, 10.55, 16.125], [6.097, 8.757, 21.487], [8.956, 3.511, 23.499], [10.103, 1.764, 23.064], [6.142, 7.01, 23.446], [3.051, 10.548, 17.951], [0.845, 5.266, 21.474], [5.931, 2.07, 19.449], [9.924, 8.813, 17.527], [1.864, 5.874, 17.602], [0.898, 3.517, 23.431], [8.616, 1.64, 14.734], [4.759, 3.637, 19.608], [4.844, 5.265, 23.068], [6.14, 10.514, 23.436], [3.376, 7.171, 18.114], [2.129, 7.117, 19.828], [3.379, 1.765, 21.669], [9.353, 1.995, 18.598], [4.844, 8.764, 23.068], [4.825, 6.93, 19.589], [7.289, 3.551, 19.812], [0.613, 1.642, 19.288], [3.375, 5.27, 21.671], [0.897, 7.015, 23.432], [10.598, 9.752, 15.819], [0.85, 1.771, 21.473], [4.845, 1.764, 23.066], [2.032, 8.738, 17.704], [1.5, 3.456, 19.662], [8.628, 1.764, 21.679], [8.686, 6.961, 18.089], [3.698, 3.516, 23.482], [3.698, 7.018, 23.487], [7.001, 10.554, 19.797], [1.414, 5.018, 12.928], [4.004, 7.452, 15.942], [9.027, 10.992, 16.296], [2.781, 3.88, 13.342], [2.748, 9.005, 11.677], [5.49, 1.978, 12.753], [2.317, 7.502, 12.588], [7.757, 5.11, 15.884], [1.888, 9.276, 14.984], [6.643, 10.13, 12.406], [3.351, 4.792, 14.759], [5.439, 1.63, 16.455], [3.635, 9.135, 15.082], [8.594, 3.661, 18.45], [4.628, 5.568, 15.78], [4.093, 4.003, 12.074], [9.822, 5.046, 18.158], [10.826, 5.491, 16.487], [6.262, 5.754, 15.063], [5.285, 3.265, 16.055]]}, "run_times": ["melt and quench of 2 cells with the learned potential PET-MAD, 64 runs (165 atoms): 2,270 to 5,485 s each on 4 vCPUs (AMD EPYC, Intel Xeon).", "r²SCAN relaxation, 128 runs (165 atoms): 124 to 843 s each on 16 vCPUs (AMD EPYC, Intel Xeon).", "HSE06 single point, 4 runs (165 atoms): 485 to 1,230 s each on 16 vCPUs (AMD EPYC, Intel Xeon)."]}